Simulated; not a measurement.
{"formula": "C14H6AgN7O3", "space_group": "Cm", "property": "band gap", "method": {"name": "HSE06, without phonons or spin–orbit coupling, but for the values that name the coupling", "program": "dft", "known_error": "In our tests on 80 compounds of Cu or Ag, HSE06 missed the measured gap by 0.35 eV on average, and was usually too narrow."}, "notes": ["HSE06's band edges were sought on its k-mesh, at points where the ground state's bands lie at or near their edges, and where its own levels pointed to a narrower gap. So a place that symmetry doesn't fix is usually taken from those bands, and is only rough.", "Coordinates of k are in the reciprocal axes of the conventional cell."], "values": {"band_gap_eV": 2.82, "gap_type": "indirect", "valence_top_at": "Γ", "conduction_bottom_at": "near k = (0.37, 0.04, 0.06)", "least_direct_gap_eV": 3.05, "least_direct_gap_at": "Γ", "band_gap_with_spin_orbit_eV": 2.8}, "structure": {"cell": {"a": 7.266, "b": 24.226, "c": 5.238, "beta": 127.97}, "sites": [["Ag", "2a", 0.0185, 0, -0.0064], ["C", "4b", 0.0738, 0.1332, 0.6263], ["C", "4b", 0.1106, 0.0889, 0.4927], ["C", "4b", 0.2311, 0.1426, 0.9651], ["C", "4b", 0.2347, 0.3433, 0.0882], ["C", "4b", 0.2828, 0.3892, 0.9803], ["C", "4b", 0.3379, 0.2865, 0.5468], ["C", "4b", 0.3812, 0.3319, 0.4183], ["O", "2a", 0.3621, 0, 0.0304], ["O", "2a", 0.5057, 0, 0.5379], ["O", "2a", 0.7374, 0, 0.4057], ["N", "2a", 0.5358, 0, 0.3277], ["N", "4b", 0.3043, 0.2507, 0.659], ["N", "4b", 0.3605, 0.1495, 0.2419], ["N", "4b", 0.4667, 0.4221, 0.1768], ["H", "4b", 0.0866, 0.3172, 0.919], ["H", "4b", 0.1692, 0.3998, 0.7254], ["H", "4b", 0.2589, 0.0616, 0.6458]], "relaxed_in": "r²SCAN+rVV10", "starting_structure": "a measured one from the Crystallography Open Database"}, "ground_state": {"method": "r²SCAN+rVV10", "program": "dft", "energy_above_hull_meV_per_atom": 475, "band_gap_eV": 1.58, "magnetic_order": "none"}, "notes_on_the_results": {"notes": ["The gap with spin–orbit coupling is HSE06's, less the 0.02 eV that the coupling takes from the gap in r²SCAN on this structure.", "The remaining notes are on the crystal's structure and ground state.", "Its volume ends 5% smaller than in the measured structure from which it began. The calculation leaves out thermal and zero-point expansion."]}, "run_times": {"this_property": ["HSE06 single point with band energies (31 atoms, 30 k-points, bands at 7 k-points): 56 s on 16 vCPUs (AMD EPYC).", "r²SCAN single point (31 atoms, 30 k-points): 28 s on 4 vCPUs (AMD EPYC).", "r²SCAN single point (31 atoms, 112 k-points): 20 s on 16 vCPUs (AMD EPYC).", "r²SCAN single point with band energies, 3 runs (31 atoms, 30 k-points): from 11 s (bands at 17 k-points) to 21 s (bands at 93 k-points) on 16 vCPUs (AMD EPYC), summing to 52 s.", "r²SCAN+SOC single point with band energies (31 atoms, 30 k-points, with a search for the band edges over many further k-points): 78 s on 16 vCPUs (AMD EPYC).", "Together these used 57 vCPU-minutes.", "Of these, the runs added for a study of the band edges with spin–orbit coupling (methods run: r²SCAN, r²SCAN+SOC) used 42 vCPU-minutes.", "A calculation may also rest on runs that weren't added for it."]}}